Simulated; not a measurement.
{"formula": "MgHg(SeO4)2", "space_group": "C2/m", "property": "Bader charges", "method": {"name": "r²SCAN, with Bader's analysis of the density", "program": "our DFT code", "known_error": "In our tests on over 100 crystals, our DFT code's and VASP's mean charges of an element differed by 0.01 e in the median, and by about 0.3 e at most, in perchlorates, where our DFT code's match a calculation with all the electrons."}, "notes": ["Sites are numbered by element in the order of the structure's list, and are given only where an element's atoms differ by 0.05 e or more.", "A Bader charge is not an oxidation state: in a salt it's usually smaller, and in an alloy it also counts how the atoms share the space.", "Our own script averages the atoms' charges, and gives any maximum of the density on a bond between two like atoms of a non-metal or metalloid to those atoms.", "The values leave out spin–orbit coupling.", "The remaining notes are on the crystal's structure and ground state.", "The gap in r²SCAN is typically 20 to 30% too narrow, by our tests."], "values": {"mean_charges_e": {"Mg": 1.79, "Hg": 1.25, "Se": 3.01, "O": -1.13}, "charges_of_unlike_sites_e": {"O1": -1.16, "O2": -1.04, "O3": -1.17}, "mean_basin_volumes_Å3": {"Mg": 4.7, "Hg": 19.4, "Se": 8.4, "O": 15.7}}, "structure": {"cell": {"a": 8.435, "b": 5.574, "c": 7.166, "beta": 94.19}, "sites": [["Mg", "2a", 0, 0, 0], ["Hg", "2c", 0, 0, 0.5], ["Se", "4i", 0.3462, 0, 0.7758], ["O", "4i", 0.2305, 0, 0.9459], ["O", "4i", 0.2533, 0, 0.5631], ["O", "8j", 0.0391, 0.2594, 0.2128]], "relaxed_in": "r²SCAN", "starting_structure": "a calculated one from the Alexandria database"}, "ground_state": {"method": "r²SCAN", "program": "our DFT code", "energy_above_hull_meV_per_atom": 0, "magnetic_order": "none"}, "run_times": {"this_property": ["Our DFT code, r²SCAN single point with Bader charges (12 atoms, 240 k-points): 33 s on 4 vCPUs (Intel Xeon)."]}}